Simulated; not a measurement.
{"formula": "Cr2TiSe6", "space_group": "C2/m", "property": "band gap", "method": {"name": "HSE06, without phonons or spin–orbit coupling", "program": "dft", "known_error": "In our tests HSE06 left no gap in two magnets that are measured to have one of about 1 eV or more."}, "notes": ["The calculation keeps the crystal's symmetry, so it could miss a gap that needs orbitals or charges to order, or atoms to pair.", "The remaining notes are on the crystal's structure and ground state.", "Without a U, r²SCAN+rVV10 can turn an insulating sulfide or selenide with moments into a metal, as r²SCAN did GaV₄S₈ in our tests, though most such metals had no gap in HSE06 either.", "r²SCAN+rVV10 can give a metal moments that are too large, or that the real one lacks, and can choose the wrong order."], "structure": {"cell": {"a": 15.9, "b": 3.495, "c": 7.269, "beta": 107.3}, "sites": [["Cr", "4i", 0.3361, 0, 0.678], ["Ti", "2a", 0, 0, 0], ["Se", "4i", 0.1666, 0, 0.0806], ["Se", "4i", 0.1725, 0, 0.5742], ["Se", "4i", 0.4999, 0, 0.7471]], "relaxed_in": "r²SCAN+rVV10", "starting_structure": "a calculated one from the Alexandria database"}, "values": {"band_gap_eV": 0.0}, "ground_state": {"method": "r²SCAN+rVV10", "program": "dft", "energy_above_hull_meV_per_atom": 44, "band_gap_eV": 0.0, "magnetic_order": "ferromagnetic"}, "notes_on_the_results": {"notes": ["Neither spin has a gap at the Fermi level in HSE06."]}, "run_times": {"this_property": ["HSE06 single point with band energies, 2 runs (9 atoms, 80 k-points, bands at 6 k-points, spin-polarised): 60 to 77 s each on 16 vCPUs.", "PBEsol+U single point, 6 runs (9 atoms, 15 k-points, spin-polarised): 6 to 10 s each on 4 vCPUs (AMD EPYC), summing to 43 s.", "PBEsol+U search for the lowest filling of the orbitals (9 atoms, 15 k-points, spin-polarised, light settings): 5 s on 4 vCPUs (AMD EPYC).", "Together these used 40 vCPU-minutes."]}}